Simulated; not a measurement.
{"property": "core-level binding energies and their shifts (XPS)", "surface": "Si(110), with one H on each top Si atom", "species": "HCOOH (formic acid), after a reaction on the surface. It has become CH3O2 (with H from the slab, bonded to the surface's Si). Within the slab 1 Si–H bond opened.", "structure_from": "r²SCAN+rVV10 in our DFT code relaxed it, after a search with a learned potential. That search was for the whole adsorbate and met this product on the way, so other products may lie lower, and the barrier to it wasn't calculated. In that functional it lies at -1.10 eV from the clean slab and the free adsorbate.", "series": ["Core levels of the products of the adsorption of HCOOH on H-ended Si, changing the face"], "slab": "The slab was cut from the bulk crystal, with 5 atomic layers and an H-capped back. The lowest layer and its H are held. Here its cell has 60 Si, 26 H, 2 O and C in all, on 1.25 nm², which makes 0.80 of the added species per nm².", "definition": "A binding energy is the energy that takes one electron out of that atom's core shell, with the other electrons relaxed and the nuclei held, as in the main line of an X-ray photoelectron spectrum (XPS). It counts from the clean face's vacuum level, with the substrate's own lines held where they are on the clean face, as spectra are aligned in practice. A measured spectrum counts from the sample's Fermi level, and so lies several eV lower, so it's the distances between the lines here, the substrate's included, that compare with one. A shift is this line less the other, so that a positive one is a higher binding energy. Its initial-state part is the change in the depth of the shell's Kohn–Sham level without a hole, and its final-state part is the rest, which is negative where the hole is better screened. Satellites, multiplets and vibrations are left out.", "method": "Plane-wave PAW DFT in VASP 6.6.1, in r²SCAN, HSE06 and PBEsol, all on that one structure, with a cutoff of 450 eV, real-space projectors, Gaussian smearing of 0.05 eV, a shifted 2×2 mesh, and the Coulomb kernel cut off across the vacuum. The PAW files are Si_GW, H, O and C. Each energy is the difference of two self-consistent total energies, with and without the hole (ΔSCF). The hole is spherical and has no spin, and the rest of the core is frozen. The runs have no spin. The electron leaves the slab. Our own classical correction turns the thin slab, with a hole in every cell, into a thick solid with one hole. It treats the hole as a charge in a layered dielectric (after Komsa and Pasquarello, Phys. Rev. Lett. 110, 095505, 2013), whose permittivity is the slab's own answer to a field in r²SCAN. With a hole the bands' fillings are held, with few or no empty bands, so VASP's warnings of too few bands and of their order are expected. The energy is minimised until a step gains under 3 meV, or for at most 16 steps (twice, if those still gain over 30), in PBEsol from the ground state's orbitals, and then in each other functional from the last one's. That aims at the state which grows out of the ground state, though where the hole pulls an empty level down, electrons can drift into it. HSE06 took one point of that mesh, plus r²SCAN's change from there to the whole mesh. Charges are Bader's, from critic2, and count the hole's own. They're only a rough guide to a shift, since a hole makes its atom's basin swell, and the border between two atoms of one element moves easily. So a species' gain of Bader electrons overstates what the hole draws from the slab, most of all where its atom is bonded to the surface. A bond here is a distance within about 0.4 Å of the sum of two covalent radii.", "scale": "The calculation gives only differences, so each functional is made to match one measured line of each element, which no shift depends on: O 1s at 539.9 eV in H2O gas (as given by Ozaki et al., 2016); C 1s at 290.84 eV in CH4 gas (as given by Wang and Chong, 2025); Si 2p3/2 at 107.1 eV in SiH4 gas (our estimate from the 107.3 eV that Ozaki et al., 2016 give for Si 2p, which we take for the doublet's centre).", "known_errors": "Our lab check was on bare and ended faces of Si, Ge, diamond and SiC, small organic molecules on Si and Ge, and bare III–V faces. r²SCAN missed 31 measured shifts between two lines of one element in one sample by 0.12 eV on average, or 25% of their mean size (HSE06 by 0.12 eV and PBEsol by 0.14 eV), and by 0.6 at most, and had the right sign in 24 of the 25 of 0.2 eV or more. It missed 6 distances between lines of unlike elements by 0.17 eV on average, or 0.06% (HSE06 by 0.16 eV and PBEsol by 0.24 eV), and by 0.3 at most. In a change of those from one species or surface to another it missed by 0.23 eV, or 25% of the changes' mean size. That met our own marks. On the molecules by which we chose the PAW files, r²SCAN's shifts differed on average from those of all-electron PySCF, whose whole core relaxes, by 0.03 eV for O (2%; 8 molecules; 0.05 eV in the final-state part alone), 0.05 eV for C (1%; 10 molecules; 0.03 eV in the final-state part alone) and 0.18 eV for Si (7%; 6 molecules; 0.11 eV in the final-state part alone). In tests on a few insulators and semiconductors, a line moved by 0.03 eV on average and 0.16 at most with the holes twice as far apart, at the same coverage (21 holes, in PBEsol); by 0.03 eV on average and 0.10 at most with a thicker slab (9 holes, in PBEsol); by 0.01 eV on average and 0.08 at most with a finer k-mesh (15 holes, in PBEsol); by 0.03 eV on average and 0.13 at most with a cutoff of 600 eV and exact projectors (9 holes, in r²SCAN). No shift of a surface species from a free molecule was checked against measurements, and such a one also has the error of the face's vacuum level. The lines are for this coverage, and include the field of the species in the other cells. In three PBEsol tests outside metals, a quarter of the coverage moved a line by 0.14 to 0.37 eV, or 14 to 27% of the species' change to the vacuum level. A line also depends on its structure: bonds 0.02 Å shorter moved one molecule's Hf 4f by 0.22 eV.", "substrate": {"about": "Its own lines are of a hole on one atom near the clean slab's middle, which is only 4 Å under its outermost atoms, moved by their initial-state shifts to the mean of that element's atoms there.", "binding_energy_eV": {"Si 2p3/2": {"r²SCAN": 103.88, "HSE06": 103.96, "PBEsol": 104.03}}, "electronic_permittivity_in_the_slab's_middle_in_r²SCAN": 10.4, "change_of_the_vacuum_level_from_the_clean_face's_in_r²SCAN_eV": -0.11}, "lines": [{"line": "O 1s", "atom": "O1", "which_is": "O in CH3O2, bonded to C, and to Si of the surface", "atoms_like_it_with_itself": 1, "bond_lengths_ang": {"C": [1.41], "surface Si": [1.67]}, "height_over_the_clean_face's_outermost_heavy_atom_ang": 1.2, "binding_energy_eV": {"r²SCAN": 536.42, "HSE06": 536.38, "PBEsol": 536.48}, "shifts": [{"from": "free HCOOH's O bonded to C", "eV": {"HSE06": -2.5, "PBEsol": -2.48}, "initial-state_part_in_r²SCAN_eV": 0.28, "final-state_part_in_r²SCAN_eV": -2.74}], "in_r²SCAN": {"bader_charge_without_and_with_the_hole_e": [-1.39, -0.82], "species'_gain_of_bader_electrons_with_the_hole": 0.22, "correction_for_the_hole's_images_already_included_eV": 2.47}}, {"line": "C 1s", "atom": "C2", "which_is": "C in CH3O2, bonded to 2 H and 2 O", "atoms_like_it_with_itself": 1, "bond_lengths_ang": {"H": [1.09, 1.09], "O": [1.4, 1.41]}, "height_over_the_clean_face's_outermost_heavy_atom_ang": 2.6, "binding_energy_eV": {"r²SCAN": 292.63, "HSE06": 292.67, "PBEsol": 292.5}, "shifts": [{"from": "free HCOOH's C bonded to H and 2 O", "eV": {"r²SCAN": -3.1, "HSE06": -3.24, "PBEsol": -3.09}, "initial-state_part_in_r²SCAN_eV": -0.76, "final-state_part_in_r²SCAN_eV": -2.34}], "in_r²SCAN": {"bader_charge_without_and_with_the_hole_e": [1.12, -0.05], "species'_gain_of_bader_electrons_with_the_hole": 0.18, "correction_for_the_hole's_images_already_included_eV": 2.71}}, {"line": "O 1s", "atom": "O3", "which_is": "O in CH3O2, bonded to H and C", "atoms_like_it_with_itself": 1, "bond_lengths_ang": {"H": [0.96], "C": [1.4]}, "height_over_the_clean_face's_outermost_heavy_atom_ang": 2.8, "binding_energy_eV": {"r²SCAN": 537.79, "HSE06": 537.77, "PBEsol": 537.77}, "shifts": [{"from": "free HCOOH's O bonded to H and C", "eV": {"r²SCAN": -2.97, "HSE06": -2.98, "PBEsol": -2.99}, "initial-state_part_in_r²SCAN_eV": -1.09, "final-state_part_in_r²SCAN_eV": -1.88}], "in_r²SCAN": {"bader_charge_without_and_with_the_hole_e": [-1.22, -0.72], "species'_gain_of_bader_electrons_with_the_hole": 0.14, "correction_for_the_hole's_images_already_included_eV": 2.74}}, {"line": "Si 2p3/2", "atom": "Si4", "which_is": "surface Si bonded to 3 Si, and to O of the species", "atoms_like_it_with_itself": 1, "bond_lengths_ang": {"Si": [2.34, 2.35, 2.35], "species O": [1.67]}, "height_over_the_clean_face's_outermost_heavy_atom_ang": 0.0, "binding_energy_eV": {"r²SCAN": 104.71, "HSE06": 104.78, "PBEsol": 104.76}, "shifts": [{"from": "the substrate's own line", "eV": {"r²SCAN": 0.82, "HSE06": 0.82, "PBEsol": 0.73}, "initial-state_part_in_r²SCAN_eV": 0.41, "final-state_part_in_r²SCAN_eV": 0.41}], "in_r²SCAN": {"bader_charge_without_and_with_the_hole_e": [0.88, -0.36], "correction_for_the_hole's_images_already_included_eV": 2.25}}], "agreement_of_the_functionals": {"shifts_whose_sign_they_agree_on": 4, "shifts_whose_sign_they_disagree_on": 0, "their_mean_span": "0.08 eV, or 3% of the shifts' mean size"}, "clean_face's_top_atoms'_binding_energies_in_r²SCAN_eV": ["Si bonded to H and 3 Si, 0.0 Å deep: 104.13", "Si bonded to 4 Si, 1.9 Å deep: 103.92"], "structure": {"about": "In Å, with z along the outward normal. The atoms with lines are numbered, and the rest of the species and the slab's nearest atoms follow.", "cell_ang": [[11.531, 0.0, 0.0], [0.0, 10.872, 0.0], [0.0, 0.0, 23.0]], "atoms": ["O1 0.00 0.00 0.00", "C2 -0.20 0.31 1.36", "O3 -1.50 0.76 1.62", "Si4 -0.05 1.13 -1.23", "H 0.03 -0.60 1.92", "H -2.10 0.04 1.42", "H 0.47 1.12 1.68", "H -3.94 0.26 -0.01", "Si -0.05 -0.22 -3.15", "Si 1.86 2.50 -1.21", "Si -1.97 2.48 -1.19", "H -2.01 -2.09 0.02", "H 1.90 -2.09 0.02", "H -1.97 3.38 0.00", "H 1.87 3.38 0.00", "Si -3.90 1.15 -1.21"]}, "run_times": ["the ground state of a slab in VASP, in PBEsol and then r²SCAN, with its answer to a field (89 atoms): 653 s on 16 vCPUs (AMD EPYC).", "the ground state of a slab in VASP, in PBEsol and then r²SCAN and then HSE06 (89 atoms): 646 s on 16 vCPUs (AMD EPYC).", "a core hole of a slab in VASP, in PBEsol and then r²SCAN, 4 runs (89 atoms): 214 to 404 s each on 16 vCPUs (AMD EPYC, Intel Xeon).", "a core hole of a slab in VASP, in PBEsol and then r²SCAN and then HSE06, 4 runs (89 atoms): 281 to 474 s each on 16 vCPUs (AMD EPYC, Intel Xeon)."]}